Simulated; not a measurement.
{"formula": "PdSBr2", "space_group": "P-1", "property": "spin–orbit splittings at the band edges", "method": {"name": "r²SCAN with spin–orbit coupling", "program": "dft", "known_error": "In our tests on 11 semiconductors with no atom heavier than tellurium, r²SCAN's split-off energies were typically 5% under the measured ones (in Carrier and Wei, arXiv:cond-mat/0403409), while its gaps are usually too narrow, and its spin splittings have had only one test against measurement (Sakano et al., arXiv:1205.3005)."}, "notes": ["The bands, and so the gap, were made self-consistent with spin–orbit coupling, with no atom moved.", "The crystal has an inversion, which with time reversal keeps every level twofold, so no band's spins are split.", "Coordinates of k are in the reciprocal axes of the conventional cell.", "The remaining notes are on the crystal's structure and ground state.", "In our tests on compounds of Rh, Ir, Pd, Pt or Au with oxygen or a halogen, the gap in r²SCAN+rVV10 was typically 30 to 50% narrower than HSE06's, which may itself be too wide."], "values": {"r²SCAN_gap_without_the_coupling_eV": 1.28, "r²SCAN_gap_with_the_coupling_eV": 1.27, "valence_top_at": "zone-boundary point k = (0.5, −0.5, 0)", "conduction_bottom_at": "near k = (0.43, 0.1, −0.5)", "valence_spin_splitting_meV": 0, "valence_spin_splitting_coefficient_α_eV_Å": 0, "conduction_spin_splitting_meV": 0, "conduction_spin_splitting_coefficient_α_eV_Å": 0}, "structure": {"cell": {"a": 4.075, "b": 6.647, "c": 8.346, "alpha": 104.78, "beta": 107.33, "gamma": 101.68}, "sites": [["Pd", "2i", 0.2489, 0.2396, 0.5006], ["S", "2i", 0.2973, 0.0152, 0.6666], ["Br", "2i", 0.2544, 0.1968, 0.9208], ["Br", "2i", 0.1793, 0.4593, 0.2941]], "relaxed_in": "r²SCAN+rVV10", "starting_structure": "a calculated one, made by putting other elements into a structure from the Materials Project or the Crystallography Open Database and relaxing it with the learned potential PET-OMat"}, "ground_state": {"method": "r²SCAN+rVV10", "program": "dft", "energy_above_hull_meV_per_atom": 28, "magnetic_order": "none"}, "notes_on_the_results": {"notes": ["Without the coupling, neither edge is a threefold level that lies clear of the other bands, so no split-off energy is given."]}, "run_times": {"this_property": ["r²SCAN single point (8 atoms, 60 k-points): 22 s on 4 vCPUs (Intel Xeon).", "r²SCAN single point (8 atoms, 216 k-points): 8 s on 16 vCPUs (Intel Xeon).", "r²SCAN single point with band energies (8 atoms, 60 k-points, bands at 186 k-points): 15 s on 16 vCPUs (Intel Xeon).", "r²SCAN single point with band energies, 2 runs (8 atoms, 60 k-points): 32 s (bands at 85 k-points) and 32 s (bands at 45 k-points) on 4 vCPUs (Intel Xeon).", "r²SCAN+SOC single point with band energies (8 atoms, 60 k-points, with a search for the band edges over many further k-points): 17 s on 16 vCPUs (Intel Xeon).", "Together these used 16 vCPU-minutes."]}}